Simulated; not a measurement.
{"formula": "C11H11NO6", "space_group": "P-1", "property": "electric field gradients and quadrupole couplings", "method": {"name": "r²SCAN+rVV10", "program": "dft", "known_error": "In our tests on 74 crystals, 83 quadrupole couplings of various elements lay typically 10% from the measured ones, and within 25% four times in five, though small ones can be far off."}, "notes": ["The gradients are for atoms at rest. Vzz is the tensor's principal value of largest size. A coupling is the size of eQVzz/h, for the isotope's tabulated quadrupole moment Q (Stone, IAEA, INDC(NDS)-0833, 2021). A site's number counts its element's sites in the structure's order.", "Our tests had no ²H, and no ¹⁴N in a molecule. Where water or a CH₃, NH₃ or NH₄ group turns, a measured coupling is an average, and can be far smaller.", "The remaining notes are on the crystal's structure and ground state.", "In a crystal of molecules, the gap in r²SCAN+rVV10 was typically 35 to 45% narrower than by G₀W₀ in our tests."], "caution": "Some of these results are doubtful; see the notes after them.", "structure": {"cell": {"a": 7.167, "b": 8.234, "c": 9.398, "alpha": 103.21, "beta": 90.81, "gamma": 100.33}, "sites": [["C", "2i", -0.0059, 0.4868, 0.1967], ["C", "2i", 0.1983, 0.9577, 0.8736], ["C", "2i", 0.1927, 0.8527, 0.3162], ["C", "2i", 0.2183, 0.0135, 0.4068], ["C", "2i", 0.194, 0.5387, 0.2735], ["C", "2i", 0.2227, 0.7153, 0.3716], ["C", "2i", 0.2685, 0.0374, 0.5545], ["C", "2i", 0.2766, 0.7434, 0.5198], ["C", "2i", 0.2983, 0.9032, 0.6156], ["C", "2i", 0.3331, 0.5263, 0.1532], ["C", "2i", 0.3555, 0.9227, 0.7736], ["H", "2i", 0.1133, 0.5179, 0.7227], ["H", "2i", -0.0313, 0.5779, 0.1346], ["H", "2i", -0.0215, 0.3625, 0.1214], ["H", "2i", 0.1444, 0.0497, 0.0694], ["H", "2i", 0.1504, 0.8339, 0.2019], ["H", "2i", 0.1952, 0.1206, 0.3653], ["H", "2i", 0.216, 0.4488, 0.3384], ["H", "2i", 0.3048, 0.6377, 0.5624], ["H", "2i", 0.3961, 0.8052, 0.7881], ["H", "2i", 0.4783, 0.0237, 0.8122], ["H", "2i", 0.4865, 0.6029, 0.94], ["O", "2i", 0.0294, 0.9171, 0.8314], ["O", "2i", 0.2575, 0.0288, 0.0097], ["O", "2i", 0.2836, 0.2335, 0.7761], ["O", "2i", 0.3097, 0.3269, 0.5788], ["O", "2i", 0.3458, 0.6196, 0.0671], ["O", "2i", 0.4283, 0.4035, 0.1459], ["N", "2i", 0.2886, 0.2105, 0.6424]], "relaxed_in": "r²SCAN+rVV10", "starting_structure": "a measured one from the Crystallography Open Database"}, "values": {"sites": {"C1": {"Vzz_1e21_V_per_m2": 1.51, "asymmetry": 0.07}, "C2": {"Vzz_1e21_V_per_m2": 4.16, "asymmetry": 0.72}, "C3": {"Vzz_1e21_V_per_m2": 2.93, "asymmetry": 0.07}, "C4": {"Vzz_1e21_V_per_m2": 3.47, "asymmetry": 0.28}, "C5": {"Vzz_1e21_V_per_m2": -1.04, "asymmetry": 0.33}, "C6": {"Vzz_1e21_V_per_m2": 3.33, "asymmetry": 0.33}, "C7": {"Vzz_1e21_V_per_m2": -2.82, "asymmetry": 0.92}, "C8": {"Vzz_1e21_V_per_m2": 2.67, "asymmetry": 0.09}, "C9": {"Vzz_1e21_V_per_m2": 2.81, "asymmetry": 0.36}, "C10": {"Vzz_1e21_V_per_m2": 4.03, "asymmetry": 0.76}, "C11": {"Vzz_1e21_V_per_m2": -1.2, "asymmetry": 0.98}, "H1": {"Vzz_1e21_V_per_m2": 2.81, "asymmetry": 0.04, "isotope": "2H", "quadrupole_coupling_size_MHz": 0.194, "highest_NQR_line_MHz": 0.147}, "H2": {"Vzz_1e21_V_per_m2": 2.84, "asymmetry": 0.04, "isotope": "2H", "quadrupole_coupling_size_MHz": 0.196, "highest_NQR_line_MHz": 0.149}, "H3": {"Vzz_1e21_V_per_m2": 2.84, "asymmetry": 0.04, "isotope": "2H", "quadrupole_coupling_size_MHz": 0.196, "highest_NQR_line_MHz": 0.149}, "H4": {"Vzz_1e21_V_per_m2": 2.34, "asymmetry": 0.15, "isotope": "2H", "quadrupole_coupling_size_MHz": 0.162, "highest_NQR_line_MHz": 0.127}, "H5": {"Vzz_1e21_V_per_m2": 2.9, "asymmetry": 0.07, "isotope": "2H", "quadrupole_coupling_size_MHz": 0.2, "highest_NQR_line_MHz": 0.154}, "H6": {"Vzz_1e21_V_per_m2": 2.86, "asymmetry": 0.05, "isotope": "2H", "quadrupole_coupling_size_MHz": 0.198, "highest_NQR_line_MHz": 0.151}, "H7": {"Vzz_1e21_V_per_m2": 2.67, "asymmetry": 0.03, "isotope": "2H", "quadrupole_coupling_size_MHz": 0.185, "highest_NQR_line_MHz": 0.14}, "H8": {"Vzz_1e21_V_per_m2": 2.78, "asymmetry": 0.09, "isotope": "2H", "quadrupole_coupling_size_MHz": 0.192, "highest_NQR_line_MHz": 0.148}, "H9": {"Vzz_1e21_V_per_m2": 2.66, "asymmetry": 0.05, "isotope": "2H", "quadrupole_coupling_size_MHz": 0.184, "highest_NQR_line_MHz": 0.14}, "H10": {"Vzz_1e21_V_per_m2": 2.71, "asymmetry": 0.05, "isotope": "2H", "quadrupole_coupling_size_MHz": 0.187, "highest_NQR_line_MHz": 0.142}, "H11": {"Vzz_1e21_V_per_m2": 2.18, "asymmetry": 0.18, "isotope": "2H", "quadrupole_coupling_size_MHz": 0.151, "highest_NQR_line_MHz": 0.12}, "O1": {"Vzz_1e21_V_per_m2": -12.9, "asymmetry": 0.41, "isotope": "17O", "quadrupole_coupling_size_MHz": 8.0, "highest_NQR_line_MHz": 2.33}, "O2": {"Vzz_1e21_V_per_m2": 12.3, "asymmetry": 0.19, "isotope": "17O", "quadrupole_coupling_size_MHz": 7.64, "highest_NQR_line_MHz": 2.28}, "O3": {"Vzz_1e21_V_per_m2": -22.3, "asymmetry": 0.66, "isotope": "17O", "quadrupole_coupling_size_MHz": 13.8, "highest_NQR_line_MHz": 3.85}, "O4": {"Vzz_1e21_V_per_m2": -22.2, "asymmetry": 0.69, "isotope": "17O", "quadrupole_coupling_size_MHz": 13.7, "highest_NQR_line_MHz": 3.82}, "O5": {"Vzz_1e21_V_per_m2": -12.5, "asymmetry": 0.4, "isotope": "17O", "quadrupole_coupling_size_MHz": 7.76, "highest_NQR_line_MHz": 2.26}, "O6": {"Vzz_1e21_V_per_m2": 12.2, "asymmetry": 0.09, "isotope": "17O", "quadrupole_coupling_size_MHz": 7.52, "highest_NQR_line_MHz": 2.25}, "N": {"Vzz_1e21_V_per_m2": -2.4, "asymmetry": 0.16, "Vzz_axis": "at 61° to its shortest bond (to O)", "isotope": "14N", "quadrupole_coupling_size_MHz": 1.18, "highest_NQR_line_MHz": 0.936}}}, "ground_state": {"method": "r²SCAN+rVV10", "program": "dft", "energy_above_hull_meV_per_atom": 287, "magnetic_order": "none"}, "notes_on_the_results": {"notes": ["By Löwdin's projections, N's p orbital along the axis of Vzz holds 1.13 electrons, and the two across it 1.06 each on average. These counts move charge from anions to cations, so they compare only between sites with like neighbours, and to about 0.03 electron. In our tests an imbalance of under 0.2 electron followed the gradient poorly.", "Where the asymmetry is near 1, Vzz's sign and axis say little.", "The remaining notes are on the crystal's structure and ground state.", "The crystal's relaxation moved far from the starting structure.", "Its volume ends 10% smaller than in the measured structure from which it began. The calculation leaves out thermal and zero-point expansion."]}, "run_times": {"this_property": ["r²SCAN+rVV10 single point with electric field gradients (58 atoms, 90 k-points): 19 s on 16 vCPUs (AMD EPYC).", "r²SCAN+rVV10 single point (58 atoms, 90 k-points): 27 s on 16 vCPUs (AMD EPYC).", "Together these used 12 vCPU-minutes."]}}